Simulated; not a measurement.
{"material": "amorphous SiO₂/largely crystalline HfO₂ with an oxide layer of 50% Po and 50% Ta", "family": "dipole layers between amorphous silica and largely crystalline hafnia", "design": {"dopant": "Po", "codopant": "Ta", "share": 50}, "added_cations_1e14_per_cm2": {"Po": 3.63, "Ta": 3.63}, "method": "Learned potentials made this structure. NEP89 quenched the two films, and PET-MAD relaxed them, and then, with every mass set to 25 u, melted the middle of the stack at 5000 K, held it at 3200 K for 4.5 ps, cooled it to 1400 K in 9 ps and then to 100 K, and relaxed it. r²SCAN at 500 eV (PAW, Γ point, dipole correction) then relaxed it for up to 12 steps, towards 0.12 eV/Å. Atoms tagged 0 stayed where the potentials put them, and those tagged 2 moved as one body. The undoped stacks' and crystalline oxides' values were calculated beforehand in the DFT code, with the same PAW files. A threshold shift is the vacuum step of a blank, which is the same stack with a layer of HfO₂, less this stack's.", "check_against_measurements": "This method missed its check: for six elements, differences between mean shifts were 0.32 V off, where 0.25 was allowed and predicting no change gives 0.44. That supports a large change's direction, and not its size. The other quantities are unchecked. No measured shift was compared for Po.", "limits": "There is no silicon channel, gate metal or fixed charge, and the layer was put at the interface by hand. The potentials have no explicit long-range electrostatics. PET-MAD's energies favour large dipoles more than r²SCAN's do, so it probably exaggerates differences between layers. The slab's free faces can set its gap. The melt's height is fixed by an assumed volume for each oxide, which the added thickness mostly repeats.", "note": "This is one small glass. Its step scatters from glass to glass by 0.6 to 1.2 V, depending on the layer, so only the mean of many is a prediction. A state's shares are as the DFT code divides it among the atoms, and another division would give other shares.", "zero_of_the_shifts": "The blank only adds HfO₂ to HfO₂, which should shift nothing, yet its vacuum step lies 0.26 ± 0.05 V from that of the stack with no layer, for an unknown cause. So the zero of these shifts is unsure by about that much, and those from the blank were mostly more negative than the measured ones.", "threshold_shift_of_all_cells_V": {"mean": -0.796, "standard_error": 0.076, "cells": 125, "mean_from_the_stack_with_no_layer": -0.512}, "r2SCAN": {"vacuum_step_hafnia_less_silica_eV": -0.034, "slab_gap_eV": 3.312, "highest_filled_state_shares": {"O": 0.94, "Si": 0.0, "Hf": 0.05, "Po": 0.0, "Ta": 0.0}, "lowest_empty_state_shares": {"O": 0.43, "Si": 0.01, "Hf": 0.02, "Po": 0.47, "Ta": 0.07}, "threshold_shift_V": -0.932, "largest_force_left_eV_per_angstrom": 0.046, "dopants": {"Po": {"effective_coordination_number": 3.56, "oxygen_bond_angstrom": 2.058, "share_of_its_oxygens_on_Si": 0.38, "share_of_its_oxygens_on_Hf": 0.15}, "Ta": {"effective_coordination_number": 5.07, "oxygen_bond_angstrom": 1.939, "share_of_its_oxygens_on_Si": 0.2, "share_of_its_oxygens_on_Hf": 0.55}}, "Si_O_Si_bridges": 42, "oxygens_on_one_Si": 12, "O_O_bonds": 0}, "HSE06_on_that_structure": {"vacuum_step_hafnia_less_silica_eV": -0.084, "slab_gap_eV": 4.326}, "structure_from_the_learned_potentials": {"cell_angstrom": [10.5, 10.5, 30.0], "elements": "O Si Si Si O O O Si O O O O O O O Si O O Si Si O O Si O O Si O O Si O Si O Si O Si O O O Si O O O O O Si Si O O O Si O O O O Si O O Si O O O O O Si O Si O Si Si Si O O O O Hf O O O Hf Hf O Hf O Hf Hf O O Hf O O O O Hf O O O O Hf Hf O O O Hf O O Hf O O O O Hf O Hf Hf O O Hf Hf Hf O O O O O O O O O Hf O O Hf Hf Hf Hf O O O O Hf O O O O O Po O O Po Po O O Ta O Ta O Ta O Po O O O O O O O O Ta O O", "tags": "00010101100101010011101101110001011110000001000010010101011110101100010112121211111222221212111212222222112122211212121121221211112122121122211111111111111111111111111111", "positions_angstrom": [[7.743, 0.365, 5.654], [9.655, 6.299, 8.273], [7.18, 1.645, 6.529], [8.124, 6.532, 10.818], [1.966, 5.513, 5.856], [2.781, 3.572, 9.864], [10.245, 7.582, 7.488], [2.545, 10.14, 10.349], [0.465, 7.907, 12.02], [6.762, 8.245, 5.46], [7.498, 1.3, 8.107], [9.578, 9.917, 9.711], [8.402, 5.485, 7.622], [1.367, 9.995, 13.476], [0.429, 5.288, 8.195], [4.694, 5.547, 14.081], [3.124, 0.401, 6.881], [3.268, 7.054, 7.619], [8.72, 3.35, 16.447], [1.756, 8.669, 12.638], [4.76, 6.076, 9.846], [9.973, 4.476, 5.903], [5.471, 5.038, 10.937], [5.082, 5.42, 12.469], [5.882, 6.712, 7.447], [9.521, 7.984, 12.793], [7.601, 7.988, 10.357], [7.111, 10.374, 10.255], [1.796, 0.036, 7.751], [5.55, 1.588, 6.33], [4.544, 6.226, 8.205], [1.154, 0.256, 10.929], [3.195, 3.532, 8.297], [9.394, 6.359, 9.85], [3.717, 2.562, 10.798], [4.678, 7.142, 14.458], [9.504, 1.914, 10.413], [1.057, 1.199, 8.645], [6.973, 10.341, 8.656], [4.412, 6.795, 5.32], [4.245, 4.676, 7.823], [9.366, 8.758, 5.468], [4.045, 2.17, 8.406], [2.349, 7.637, 13.72], [7.913, 9.271, 6.049], [8.308, 4.665, 6.225], [7.144, 5.593, 5.421], [2.264, 9.379, 8.796], [3.062, 2.822, 12.273], [2.872, 6.86, 6.041], [5.365, 10.351, 8.298], [2.871, 8.991, 11.467], [7.734, 9.245, 7.698], [2.638, 7.352, 16.324], [6.051, 6.814, 5.835], [3.627, 0.909, 10.557], [7.751, 3.126, 6.199], [8.344, 9.418, 10.674], [8.459, 9.257, 17.637], [3.255, 6.032, 18.78], [9.751, 8.17, 14.343], [1.903, 3.441, 7.285], [6.131, 9.883, 14.418], [0.908, 4.65, 6.762], [0.874, 1.746, 15.452], [3.368, 7.936, 14.989], [0.64, 10.018, 6.779], [0.274, 8.526, 6.288], [4.538, 0.976, 7.448], [0.01, 0.784, 9.9], [1.712, 7.989, 5.65], [5.982, 5.453, 18.864], [3.588, 9.503, 15.239], [2.323, 5.803, 22.858], [4.691, 0.908, 17.62], [10.296, 2.308, 22.652], [2.785, 1.157, 17.574], [2.324, 9.304, 22.861], [4.497, 2.512, 20.683], [1.848, 4.501, 19.114], [8.676, 6.662, 12.346], [7.256, 3.854, 19.399], [9.325, 2.075, 17.264], [3.789, 9.302, 24.259], [6.454, 0.56, 23.157], [7.569, 2.311, 22.859], [5.041, 5.809, 22.675], [6.454, 7.557, 23.157], [8.452, 2.211, 19.865], [5.084, 0.556, 24.631], [7.963, 2.776, 15.13], [7.9, 4.06, 24.675], [8.133, 0.475, 18.568], [6.821, 0.904, 17.04], [0.804, 3.979, 21.002], [7.566, 9.309, 22.862], [4.567, 9.578, 18.431], [3.789, 2.302, 24.259], [9.046, 2.308, 24.239], [10.338, 7.558, 24.606], [7.898, 0.56, 24.674], [10.295, 5.807, 22.652], [3.788, 5.803, 24.257], [5.041, 9.308, 22.676], [1.028, 2.611, 18.887], [10.408, 2.184, 20.487], [2.641, 7.552, 24.675], [10.164, 0.327, 19.012], [2.641, 4.053, 24.675], [5.085, 7.554, 24.632], [1.21, 0.553, 23.14], [0.994, 0.572, 21.083], [0.554, 9.198, 20.204], [1.209, 4.053, 23.137], [7.595, 4.151, 17.363], [2.641, 0.552, 24.68], [6.35, 5.968, 16.809], [9.046, 5.807, 24.239], [9.942, 6.306, 20.567], [3.453, 4.179, 20.456], [10.34, 4.054, 24.608], [5.05, 7.352, 17.272], [10.337, 0.557, 24.607], [5.085, 4.056, 24.633], [6.153, 7.499, 21.06], [5.042, 2.31, 22.676], [4.189, 0.571, 20.765], [9.738, 4.494, 15.989], [5.226, 9.36, 20.461], [1.158, 7.489, 21.103], [2.324, 2.301, 22.861], [4.815, 5.986, 20.412], [1.209, 7.554, 23.137], [9.045, 9.307, 24.239], [0.829, 1.133, 17.417], [7.568, 5.808, 22.86], [0.424, 5.762, 19.016], [7.787, 7.103, 16.125], [7.899, 7.557, 24.674], [6.454, 4.058, 23.158], [10.294, 9.307, 22.652], [8.492, 4.994, 20.258], [1.876, 4.342, 17.054], [8.651, 0.106, 14.859], [3.184, 4.92, 14.189], [4.478, 0.39, 13.858], [4.869, 1.382, 15.617], [8.798, 9.337, 12.211], [9.525, 3.21, 12.104], [2.083, 4.692, 12.316], [10.087, 1.57, 13.067], [5.406, 2.365, 18.906], [0.051, 0.404, 14.522], [10.465, 7.07, 16.866], [7.027, 1.079, 15.053], [0.592, 3.832, 11.064], [9.261, 8.294, 16.272], [1.811, 8.866, 18.662], [0.983, 5.503, 15.742], [6.165, 1.715, 13.467], [0.204, 9.922, 16.247], [6.884, 10.358, 19.984], [9.416, 8.127, 20.034], [5.687, 4.966, 15.206], [5.142, 3.435, 10.727], [6.022, 3.942, 21.043], [7.076, 5.31, 10.747], [3.387, 7.853, 18.169], [0.532, 4.333, 13.565], [3.907, 7.827, 20.126]]}, "structure_after_r2SCAN": {"cell_angstrom": [10.5, 10.5, 30.0], "elements": "O Si Si Si O O O Si O O O O O O O Si O O Si Si O O Si O O Si O O Si O Si O Si O Si O O O Si O O O O O Si Si O O O Si O O O O Si O O Si O O O O O Si O Si O Si Si Si O O O O Hf O O O Hf Hf O Hf O Hf Hf O O Hf O O O O Hf O O O O Hf Hf O O O Hf O O Hf O O O O Hf O Hf Hf O O Hf Hf Hf O O O O O O O O O Hf O O Hf Hf Hf Hf O O O O Hf O O O O O Po O O Po Po O O Ta O Ta O Ta O Po O O O O O O O O Ta O O", "tags": "00010101100101010011101101110001011110000001000010010101011110101100010112121211111222221212111212222222112122211212121121221211112122121122211111111111111111111111111111", "positions_angstrom": [[7.743, 0.365, 5.654], [9.655, 6.299, 8.273], [7.18, 1.645, 6.529], [8.172, 6.516, 10.831], [1.966, 5.513, 5.856], [2.769, 3.564, 9.856], [10.245, 7.582, 7.488], [2.582, 10.107, 10.355], [0.612, 7.813, 12.074], [6.762, 8.245, 5.46], [7.498, 1.3, 8.107], [9.587, 9.936, 9.687], [8.402, 5.485, 7.622], [1.583, 9.926, 13.46], [0.429, 5.288, 8.195], [4.928, 5.504, 14.081], [3.124, 0.401, 6.881], [3.268, 7.054, 7.619], [9.191, 3.201, 16.516], [1.925, 8.578, 12.657], [4.797, 6.063, 9.839], [9.973, 4.476, 5.903], [5.542, 5.008, 10.904], [5.211, 5.364, 12.444], [5.882, 6.712, 7.447], [9.643, 7.932, 12.798], [7.616, 7.966, 10.39], [7.14, 10.344, 10.255], [1.796, 0.036, 7.751], [5.55, 1.588, 6.33], [4.544, 6.226, 8.205], [1.186, 0.194, 10.926], [3.195, 3.532, 8.297], [9.432, 6.388, 9.843], [3.719, 2.565, 10.787], [4.932, 7.114, 14.359], [9.6, 1.915, 10.544], [1.057, 1.199, 8.645], [6.973, 10.341, 8.656], [4.412, 6.795, 5.32], [4.245, 4.676, 7.823], [9.366, 8.758, 5.468], [4.045, 2.17, 8.406], [2.557, 7.567, 13.738], [7.913, 9.271, 6.049], [8.308, 4.665, 6.225], [7.144, 5.593, 5.421], [2.264, 9.379, 8.796], [3.099, 2.844, 12.272], [2.872, 6.86, 6.041], [5.365, 10.351, 8.298], [2.961, 8.931, 11.422], [7.734, 9.245, 7.698], [3.04, 7.302, 16.341], [6.051, 6.814, 5.835], [3.634, 0.907, 10.556], [7.751, 3.126, 6.199], [8.386, 9.39, 10.67], [8.819, 9.127, 17.649], [3.778, 5.948, 18.838], [9.865, 8.084, 14.353], [1.903, 3.441, 7.285], [6.464, 9.927, 14.376], [0.908, 4.65, 6.762], [1.394, 1.622, 15.551], [3.652, 7.903, 14.961], [0.64, 10.018, 6.779], [0.274, 8.526, 6.288], [4.538, 0.976, 7.448], [0.044, 0.775, 9.932], [1.712, 7.989, 5.65], [6.474, 5.362, 18.892], [3.859, 9.476, 15.147], [2.891, 5.714, 22.875], [5.177, 0.815, 17.769], [10.864, 2.218, 22.668], [3.264, 1.02, 17.731], [2.892, 9.214, 22.878], [5.03, 2.428, 20.737], [2.397, 4.359, 19.119], [8.77, 6.623, 12.341], [7.774, 3.769, 19.433], [9.735, 1.846, 17.251], [4.358, 9.213, 24.275], [7.022, 0.47, 23.174], [8.137, 2.221, 22.876], [5.609, 5.719, 22.691], [7.022, 7.468, 23.174], [8.952, 2.112, 19.864], [5.652, 0.467, 24.648], [8.476, 2.744, 15.119], [8.468, 3.97, 24.692], [8.62, 0.374, 18.569], [7.242, 0.818, 17.052], [1.335, 3.883, 20.993], [8.134, 9.219, 22.879], [5.092, 9.427, 18.435], [4.357, 2.212, 24.276], [9.614, 2.218, 24.256], [10.907, 7.468, 24.623], [8.466, 0.471, 24.691], [10.863, 5.717, 22.668], [4.356, 5.713, 24.273], [5.609, 9.218, 22.692], [1.419, 2.525, 18.839], [10.902, 2.096, 20.513], [3.209, 7.462, 24.692], [10.624, 0.18, 19.054], [3.21, 3.963, 24.691], [5.653, 7.464, 24.649], [1.778, 0.463, 23.156], [1.526, 0.504, 21.085], [1.072, 9.097, 20.26], [1.778, 3.963, 23.154], [7.995, 3.952, 17.37], [3.209, 0.463, 24.696], [6.71, 5.78, 16.836], [9.614, 5.717, 24.256], [10.545, 6.17, 20.569], [3.977, 4.071, 20.491], [10.908, 3.965, 24.624], [5.471, 7.22, 17.2], [10.905, 0.468, 24.624], [5.653, 3.967, 24.65], [6.674, 7.405, 21.066], [5.61, 2.22, 22.693], [4.7, 0.487, 20.694], [10.324, 4.293, 16.319], [5.746, 9.249, 20.495], [1.731, 7.396, 21.111], [2.892, 2.212, 22.878], [5.328, 5.902, 20.457], [1.777, 7.464, 23.154], [9.613, 9.217, 24.256], [1.325, 0.952, 17.496], [8.136, 5.718, 22.877], [1.03, 5.671, 18.988], [8.21, 6.851, 16.218], [8.468, 7.468, 24.69], [7.022, 3.969, 23.174], [10.863, 9.218, 22.668], [9.07, 4.893, 20.219], [2.556, 4.253, 17.076], [8.995, 0.142, 14.77], [3.411, 4.892, 14.218], [4.81, 0.475, 13.978], [5.216, 1.346, 15.756], [8.935, 9.278, 12.178], [9.695, 3.154, 12.258], [2.192, 4.716, 12.398], [10.576, 1.648, 13.13], [5.919, 2.319, 18.947], [0.415, 0.398, 14.597], [10.903, 6.992, 16.875], [7.398, 1.098, 15.093], [0.618, 4.004, 11.178], [9.617, 8.122, 16.317], [2.312, 8.82, 18.668], [1.473, 5.365, 15.877], [6.468, 1.84, 13.588], [0.519, 9.809, 16.219], [7.373, 10.3, 20.01], [9.97, 7.981, 20.059], [5.954, 4.917, 15.167], [5.156, 3.419, 10.673], [6.568, 3.865, 21.073], [7.146, 5.278, 10.698], [3.875, 7.758, 18.203], [0.746, 4.366, 13.718], [4.412, 7.747, 20.16]]}, "run_times": ["melt and quench of 2 cells with the learned potential PET-MAD, 64 runs (170 atoms): 2,126 to 9,686 s each on 4 vCPUs (AMD EPYC, Intel Xeon).", "r²SCAN relaxation, 126 runs (170 atoms): 477 to 2,727 s each on 16 vCPUs (AMD EPYC, Intel Xeon).", "HSE06 single point, 4 runs (170 atoms): 732 to 1,342 s each on 16 vCPUs (AMD EPYC, Intel Xeon)."]}